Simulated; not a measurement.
{"material": "amorphous Ge₃₀As₁₃S₃₁Se₂₆", "family": "selector and phase-change alloys", "design": {"base": "Se", "second": "As", "second_percent": 13, "third": "Ge", "third_percent": 30, "fourth": "S", "fourth_percent": 31}, "nominal_atomic_percent": {"As": 13.0, "Ge": 30.0, "S": 31.0, "Se": 26.0}, "method": "One cell of this glass, which learned potentials quenched from the melt and DFT then relaxed. One cell's values scatter about the glass's. The melts were cooled under a load, which was chosen to bring six trial glasses near their measured densities. So fast a quench leaves more disorder than a real glass has, and the composition may really crystallise or unmix. VASP then calculated the cells in r²SCAN+rVV10 at one k-point, without spin. A cell counts as relaxed if no force is over 0.15 eV/Å. A learned potential proposes how the ions follow a strain or a field, and directions in which it slides are pinned. That can leave one cell's modulus a fifth too high. The moduli are Voigt's averages, an upper bound. Neighbours are counted within 0.4 Å of the sum of their covalent radii but not across four-membered rings, and their means are over the atoms. The mean bond length averages each kind of bond's median. The formation energy is from the elements' crystals and molecules, whose runs had their own cutoff and k-meshes, with no correction. The electrons' responses are plain r²SCAN's. The spectrum is of independent electrons on a finer mesh, with the empty bands raised by HSE06's shift. Tauc's line is fitted where α is 100,000 to 400,000 per cm. The index is at 1550 nm, from that spectrum alone. The index leaves out the defects' absorption, below the Tauc gap or under 0.25 eV in r²SCAN. A nearly gapless cell's index can be a fifth from the others'.", "check_against_measurements": {"summary": "Against measurements on chalcogenide films and glasses, this method's mean error, and its root-mean-square error in a change, were: density 3% low and 4% (32 cases, and 1 with no value); Young's modulus 14% low and 20% (32 cases); index 7% high and 11% (18 cases); dielectric constant κ 4% high and 24% (8 cases, and 2 with no value); Tauc gap 22% low and 29% (27 cases). Over amorphous materials of all sorts, they were 1% high and 2% for 50 bond lengths, and 1% high and 13% for 53 coordination numbers. Between like materials the Tauc gap did no better than predicting no change. There were too few cases to judge dielectric constant κ. No formation energy or thermal conductivity was compared.", "properties": {"density": {"bar": "met", "least_change_taken_as_resolved": "10%"}, "Young's modulus": {"bar": "missed, with an error in a change of 20%, against a bar of 13% and 44% for predicting no change", "least_change_taken_as_resolved": "22%"}, "refractive index": {"bar": "missed, with an error in a change of 11%, against a bar of 3.5% and 22% for predicting no change", "least_change_taken_as_resolved": "13%"}, "mean bond length": {"bar": "missed, with an error in a change of 2.7% among films, against a bar of 2% and 22% for predicting no change", "least_change_taken_as_resolved": "4%"}, "mean coordination number": {"bar": "missed, with an error in a change of 13% (15% among films), against a bar of 10% and 69% for predicting no change", "least_change_taken_as_resolved": "17%"}}, "failed": {"Tauc gap, between like materials": "an error in a change of 29%, against a bar of 9% and 24% for predicting no change"}}, "atoms_in_the_cell": {"As": 12, "Ge": 30, "S": 31, "Se": 26}, "density_g_per_cm3": 3.721, "youngs_modulus_gpa": 22.034, "mean_coordination": 2.707, "mean_bond_length_angstrom": 2.342, "formation_energy_ev_per_atom": -0.177, "static_dielectric_constant": 9.711, "refractive_index": 2.634, "tauc_gap_ev": 1.483, "bulk_modulus_gpa": 16.115, "shear_modulus_gpa": 8.661, "electronic_dielectric_constant": 7.01, "hse06_gap_between_levels_at_gamma_ev": 0.983, "failures": [], "structure_from_the_learned_potential": {"cubic_cell_side_angstrom": 13.966, "positions_angstrom": {"As": [[0.251, 0.057, 2.097], [10.074, 2.09, 6.711], [6.531, 11.278, 12.427], [3.704, 0.644, 3.155], [11.712, 0.634, 7.861], [8.781, 11.913, 7.639], [10.977, 12.645, 6.598], [5.646, 1.775, 1.992], [7.471, 13.033, 13.961], [10.036, 6.792, 11.638], [5.721, 1.078, 12.156], [1.406, 7.458, 11.032]], "Ge": [[9.023, 9.789, 13.612], [5.588, 3.401, 13.017], [5.485, 10.765, 1.769], [0.36, 9.694, 4.35], [11.466, 7.788, 13.395], [2.874, 5.953, 7.745], [0.632, 2.0, 8.215], [7.363, 8.97, 4.105], [13.194, 6.605, 5.015], [3.241, 13.296, 9.514], [5.493, 3.126, 5.222], [4.26, 9.996, 9.59], [11.632, 10.875, 8.159], [9.322, 2.411, 12.843], [4.837, 6.198, 9.46], [13.2, 8.587, 10.703], [2.946, 11.35, 6.594], [3.488, 2.836, 10.042], [6.908, 6.218, 4.925], [11.821, 3.338, 5.402], [11.095, 1.861, 2.249], [10.759, 0.121, 10.131], [5.37, 13.147, 7.888], [12.956, 2.62, 11.452], [13.216, 0.122, 4.517], [0.678, 6.9, 1.934], [7.792, 4.406, 7.666], [4.172, 11.878, 12.868], [0.683, 5.819, 12.874], [10.861, 9.421, 4.946]], "S": [[2.816, 3.537, 8.05], [12.87, 1.445, 0.965], [8.571, 4.985, 5.667], [2.253, 6.358, 0.471], [4.902, 5.272, 4.905], [3.474, 10.958, 0.839], [10.976, 0.336, 3.838], [6.95, 2.382, 3.716], [6.01, 11.284, 9.246], [0.411, 8.229, 5.988], [12.587, 9.538, 12.651], [6.937, 8.127, 6.102], [10.164, 8.541, 1.055], [5.421, 1.721, 10.025], [1.759, 12.821, 7.787], [9.026, 10.466, 4.073], [2.035, 11.137, 4.547], [6.217, 2.875, 7.318], [4.92, 12.058, 5.933], [13.027, 3.334, 9.372], [9.221, 1.543, 0.954], [13.751, 2.311, 5.133], [12.442, 10.878, 4.311], [1.066, 6.25, 9.231], [3.12, 9.397, 7.775], [6.729, 12.548, 2.092], [5.275, 9.693, 3.648], [8.902, 0.881, 11.22], [0.647, 5.52, 3.635], [0.701, 9.076, 2.203], [10.753, 9.029, 7.17]], "Se": [[1.782, 1.23, 10.475], [11.202, 3.795, 12.568], [9.735, 3.524, 8.625], [3.585, 1.783, 5.275], [12.619, 0.228, 11.624], [3.756, 0.229, 13.246], [11.608, 6.981, 9.887], [0.89, 3.434, 12.719], [4.709, 3.868, 1.186], [7.192, 6.211, 9.082], [10.925, 4.009, 3.254], [7.704, 13.938, 7.55], [8.858, 8.892, 11.426], [6.584, 9.413, 0.069], [4.933, 8.142, 10.894], [10.038, 11.713, 9.946], [13.689, 10.388, 9.209], [7.766, 4.241, 12.599], [1.911, 1.803, 2.096], [7.653, 7.001, 2.819], [11.249, 7.343, 3.852], [4.06, 4.704, 11.509], [2.659, 11.051, 11.171], [12.514, 5.224, 6.739], [12.744, 6.073, 0.561], [9.644, 12.029, 13.899]]}}, "structure_relaxed_by_dft": {"cubic_cell_side_angstrom": 13.982, "positions_angstrom": {"As": [[0.184, 13.896, 2.057], [10.139, 1.998, 6.641], [6.531, 11.245, 12.388], [3.604, 0.65, 3.106], [11.736, 0.553, 7.869], [8.678, 11.909, 7.846], [10.837, 12.577, 6.718], [5.486, 1.804, 1.87], [7.54, 13.114, 13.821], [10.24, 6.802, 11.775], [5.683, 1.132, 12.15], [1.663, 7.482, 10.814]], "Ge": [[9.187, 9.894, 13.635], [5.512, 3.468, 12.963], [5.659, 10.848, 1.792], [0.387, 9.616, 4.443], [11.648, 7.728, 13.595], [2.848, 6.098, 7.679], [0.56, 2.243, 8.16], [7.507, 9.012, 4.176], [13.273, 6.526, 5.022], [2.976, 13.253, 9.349], [5.435, 3.153, 5.118], [4.197, 10.068, 9.713], [11.584, 10.845, 8.29], [9.304, 2.427, 12.887], [4.892, 6.282, 9.367], [13.453, 8.578, 10.751], [2.918, 11.409, 6.56], [3.535, 2.922, 9.91], [6.966, 6.214, 4.893], [11.902, 3.245, 5.367], [11.059, 1.754, 2.281], [10.778, 0.166, 10.163], [5.229, 13.328, 7.976], [12.994, 2.621, 11.559], [13.23, 0.067, 4.515], [0.53, 6.887, 1.852], [7.79, 4.281, 7.593], [4.162, 11.818, 12.906], [0.354, 5.932, 12.614], [10.942, 9.369, 5.16]], "S": [[2.891, 3.637, 7.906], [12.686, 1.108, 0.891], [8.571, 4.874, 5.587], [1.972, 6.56, 0.226], [4.925, 5.33, 4.869], [3.611, 11.002, 0.959], [10.965, 0.273, 3.928], [6.837, 2.428, 3.544], [5.836, 11.566, 9.467], [0.437, 8.13, 6.085], [12.965, 9.349, 12.821], [7.022, 8.088, 6.136], [10.311, 8.742, 1.12], [5.46, 1.759, 10.015], [1.613, 12.961, 7.494], [9.171, 10.487, 4.211], [2.16, 10.972, 4.5], [6.172, 2.796, 7.2], [4.94, 12.125, 6.042], [12.901, 3.341, 9.465], [9.15, 1.528, 0.962], [13.838, 2.289, 4.962], [12.546, 10.895, 4.747], [1.067, 6.13, 9.136], [3.064, 9.52, 7.866], [6.856, 12.692, 1.974], [5.465, 9.827, 3.71], [8.9, 0.947, 11.222], [0.741, 5.542, 3.619], [0.499, 9.088, 2.266], [10.697, 8.976, 7.379]], "Se": [[1.805, 1.329, 10.289], [11.229, 3.756, 12.752], [9.752, 3.444, 8.554], [3.464, 1.898, 5.174], [12.668, 0.217, 11.611], [3.694, 0.213, 13.104], [11.786, 6.986, 10.001], [0.877, 3.457, 12.739], [4.489, 3.873, 1.084], [7.252, 6.092, 9.008], [10.927, 3.917, 3.273], [7.629, 0.008, 7.734], [9.078, 8.933, 11.486], [6.742, 9.474, 0.092], [5.356, 8.236, 10.694], [9.957, 11.788, 10.047], [13.669, 10.519, 9.318], [7.743, 4.259, 12.622], [1.826, 1.708, 1.941], [7.776, 7.066, 2.83], [11.283, 7.352, 3.965], [4.011, 4.767, 11.43], [2.622, 10.688, 11.459], [12.597, 5.101, 6.741], [12.439, 6.024, 1.042], [9.742, 12.153, 13.893]]}}, "run_times": ["melt and quench on a learned NEP in LAMMPS, and an anneal on PET-MAD-S 1.6, 6 runs (96 to 101 atoms): 1,089 to 2,146 s each on 4 vCPUs (AMD EPYC).", "r²SCAN+rVV10 relaxation in VASP, 6 runs (96 to 101 atoms): 768 to 3,635 s each on 16 vCPUs (AMD EPYC).", "r²SCAN response to a field in VASP, 3 runs (96 to 101 atoms): 3,006 to 3,530 s each on 16 vCPUs (AMD EPYC).", "r²SCAN+rVV10 force constants in VASP, 3 runs (96 to 101 atoms): 394 to 723 s each on 16 vCPUs (Intel Xeon).", "r²SCAN+rVV10 elastic constants in VASP, 6 runs (96 to 101 atoms): 779 to 9,885 s each on 16 vCPUs (AMD EPYC, Intel Xeon).", "HSE06 levels in VASP, 4 runs (96 to 101 atoms): 142 to 211 s each on 16 vCPUs (AMD EPYC).", "r²SCAN optical spectrum in VASP, 4 runs (96 to 101 atoms): 497 to 697 s each on 16 vCPUs (AMD EPYC, Intel Xeon).", "r²SCAN response to a field in VASP, with no result: 94 s on 16 vCPUs (AMD EPYC)."]}